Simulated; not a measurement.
{"formula": "Y2Rh4GaGe3", "space_group": "P-4m2", "property": "Bader charges", "method": {"name": "r²SCAN, with Bader's analysis of the density", "program": "our DFT code", "known_error": "In our tests on over 100 crystals, our DFT code's and VASP's mean charges of an element differed by 0.01 e in the median, and by about 0.3 e at most, in perchlorates, where our DFT code's match a calculation with all the electrons."}, "notes": ["Sites are numbered by element in the order of the structure's list, and are given only where an element's atoms differ by 0.05 e or more.", "A Bader charge is not an oxidation state: in a salt it's usually smaller, and in an alloy it also counts how the atoms share the space.", "Our own script averages the atoms' charges, and gives any maximum of the density on a bond between two like atoms of a non-metal or metalloid to those atoms.", "Electrons between the atoms, as in an electride, count as an atom's unless the density has a maximum there."], "structure": {"cell": {"a": 4.164, "c": 10.101}, "sites": [["Y", "2g", 0, 0.5, 0.2532], ["Rh", "1a", 0, 0, 0], ["Rh", "1b", 0.5, 0.5, 0], ["Rh", "2g", 0, 0.5, 0.6328], ["Ga", "1c", 0.5, 0.5, 0.5], ["Ge", "1d", 0, 0, 0.5], ["Ge", "2g", 0, 0.5, 0.8697]], "relaxed_in": "r²SCAN", "starting_structure": "a calculated one from the Alexandria database"}, "values": {"mean_charges_e": {"Y": 1.81, "Rh": -0.96, "Ga": 0.29, "Ge": -0.02}, "charges_of_unlike_sites_e": {"Rh1": -0.7, "Rh2": -0.71, "Rh3": -1.22}, "mean_basin_volumes_Å3": {"Y": 15.4, "Rh": 20.3, "Ga": 14.3, "Ge": 16.3}}, "ground_state": {"method": "r²SCAN", "program": "our DFT code", "energy_above_hull_meV_per_atom": 24, "magnetic_order": "none"}, "run_times": {"this_property": ["Our DFT code, r²SCAN single point with Bader charges (10 atoms, 486 k-points): 51 s on 4 vCPUs (AMD EPYC)."]}}